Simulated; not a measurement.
{"formula": "TiFePd14", "space_group": "P4/mmm", "property": "Bader charges", "method": {"name": "r²SCAN, with Bader's analysis of the density", "program": "our DFT code", "known_error": "In our tests on over 100 crystals, our DFT code's and VASP's mean charges of an element differed by 0.01 e in the median, and by about 0.3 e at most, in perchlorates, where our DFT code's match a calculation with all the electrons."}, "notes": ["Sites are numbered by element in the order of the structure's list, and are given only where an element's atoms differ by 0.05 e or more.", "A Bader charge is not an oxidation state: in a salt it's usually smaller, and in an alloy it also counts how the atoms share the space.", "Our own script averages the atoms' charges, and gives any maximum of the density on a bond between two like atoms of a non-metal or metalloid to those atoms.", "Electrons between the atoms, as in an electride, count as an atom's unless the density has a maximum there.", "The remaining notes are on the crystal's structure and ground state.", "r²SCAN puts the magnetic metals Cr, Fe and Co too low in energy beside many of their compounds, so one that has been made can seem unstable, most of all where that element is among its competing phases.", "r²SCAN can give a metal moments that are too large, or that the real one lacks, and can choose the wrong order."], "values": {"mean_charges_e": {"Ti": 1.61, "Fe": 0.88, "Pd": -0.18}, "charges_of_unlike_sites_e": {"Pd1": -0.03, "Pd2": -0.06, "Pd3": -0.06, "Pd4": -0.31, "Pd5": -0.21}, "mean_basin_volumes_Å3": {"Ti": 9.3, "Fe": 10.6, "Pd": 15.5}}, "structure": {"cell": {"a": 5.523, "c": 7.748}, "sites": [["Ti", "1a", 0, 0, 0], ["Fe", "1c", 0.5, 0.5, 0], ["Pd", "1b", 0, 0, 0.5], ["Pd", "1d", 0.5, 0.5, 0.5], ["Pd", "2e", 0, 0.5, 0.5], ["Pd", "2f", 0, 0.5, 0], ["Pd", "8r", 0.2496, 0.2496, 0.2416]], "relaxed_in": "r²SCAN", "starting_structure": "a calculated one from the Alexandria database"}, "ground_state": {"method": "r²SCAN", "program": "our DFT code", "energy_above_hull_meV_per_atom": 26, "magnetic_order": "ferromagnetic"}, "run_times": {"this_property": ["Our DFT code, r²SCAN single point with Bader charges (16 atoms, 1,152 k-points, spin-polarised): 78 s on 16 vCPUs (AMD EPYC)."]}}